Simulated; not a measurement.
{"formula": "InAl2Sb3", "space_group": "Cc", "property": "point defect", "of": {"defect": "Al vacancy", "site": ["Al", "4a", 0.0003, 0.253, 0.5006]}, "method": {"name": "r²SCAN+rVV10 supercell at one k-point, searched from several starting structures in PBEsol, corrected for its size, and set against HSE06's band edges", "program": "VASP 6.6.1, with our DFT code for the band edges and the permittivity, and pydefect 0.10.1 for the correction", "known_error": "This sort of defect wasn't checked systematically, but donors' levels deeper than 0.1 eV were 0.4 eV from measured ones on average, and anion vacancies' 0.6 eV; formation energies were 0.5 eV off for Schottky and Frenkel pairs, nearly all in halides, and a like calculation of neutral oxygen vacancies was 0.8 eV off."}, "notes": ["Charges from +1 to −3 were calculated, in a supercell of 48 atoms whose images lie 11.7 Å apart. There, at one mean-value k-point, away from Γ, VASP relaxed 27 defect structures with PBEsol, and then, with r²SCAN+rVV10, the best at each charge that the defect held. A relaxation stops, often at its first step in the second functional, once it is predicted to gain under 4 meV more in the first or 8 meV in the second, and that gain is counted. One that runs out of steps may have up to 50 meV left. The size correction (after Kumagai and Oba) uses a static permittivity of 12.8 to 12.9 by axis. Of two sites it is on the one that is lowest at a charge of −3, by 0.02 eV in PBEsol. Its other charges were started only there, and on another site its levels may differ.", "At a charge of −1 or above, the vacancy's holes can bond the anions around it in many ways. So further starting structures brought those anions together, or moved one towards the empty site. The most promising new structures, if any, were also relaxed in r²SCAN+rVV10, and count where it finds them clearly lower. A still lower one isn't ruled out.", "The remaining notes are on the crystal's structure and ground state.", "The gap in r²SCAN+rVV10 is typically 20 to 30% too narrow, by our tests.", "With spin–orbit coupling a gap in r²SCAN+rVV10 is usually too narrow, so it needn't be nearer the real one than the gap without."], "caution": "Some of these results are doubtful; see the notes after them.", "values": {"host_band_gap_eV": 1.62, "stable_charges": null, "transition_levels": [{"charges": "+1/-1", "above_valence_band_eV": null, "below_conduction_band_eV": null}, {"charges": "-1/-2", "above_valence_band_eV": null, "below_conduction_band_eV": null}, {"charges": "-2/-3", "above_valence_band_eV": 0.73, "below_conduction_band_eV": 0.89}], "formation_energy_with_fermi_level_at_valence_band_top_eV": {"+1": 1.72, "0": 2.37, "-1": null, "-2": 3.4, "-3": 4.14}, "formation_energy_with_fermi_level_in_mid_gap_eV": null, "growth_for_these_energies": {"favours_the_defect": "most", "chemical_potentials_from_elements_at_0_K_eV": {"Al": -0.47}, "in_equilibrium_with": ["elemental Sb", "solid AlSb from the Materials Project"]}, "opposite_growth": {"chemical_potentials_from_elements_at_0_K_eV": {"Al": -0.07}, "in_equilibrium_with": ["elemental In", "solid AlSb from the Materials Project", "solid InAlSb₂ from Alexandria"], "adds_to_formation_energy_eV": 0.41}, "unpaired_electrons": {"+1": 0, "-1": 0, "-2": 1, "-3": 0}}, "structure": {"cell": {"a": 7.675, "b": 13.308, "c": 7.675, "beta": 109.31}, "sites": [["In", "4a", 0, 0.0856, 0], ["Al", "4a", 0.0003, 0.253, 0.5006], ["Al", "4a", 0.0006, 0.4171, 1.0001], ["Sb", "4a", 0.1111, 0.4177, 0.3686], ["Sb", "4a", 0.1311, 0.2583, 0.8701], ["Sb", "4a", 0.1344, 0.0909, 0.3869]], "relaxed_in": "r²SCAN+rVV10", "starting_structure": "a calculated one from the Alexandria database"}, "ground_state": {"method": "r²SCAN+rVV10", "program": "our DFT code", "energy_above_hull_meV_per_atom": 1, "magnetic_order": "none"}, "notes_on_the_results": {"notes": ["Aligned by the mean electrostatic potential, HSE06's valence-band top lies 0.18 eV below r²SCAN+rVV10's, and its conduction-band bottom 0.12 eV above r²SCAN+rVV10's, whose gap is 1.32 eV with the supercell's settings. These values leave out spin–orbit coupling, which narrows the ground state's gap by 0.21 eV. Unless it is said below, a deep level stays put while those edges move, so its depth changes by that edge's shift.", "At a charge of −2 the hole has a wide orbital made of the band's own states, so that hole's energy is counted from the valence-band top, and moves with it from r²SCAN to HSE06.", "At a charge of −3, its 4 nearest Sb (at first 2.67 Å away) move about 0.3 Å inwards. At a charge of −2, with one unpaired electron and 32% of the atoms' spin on two Sb, its 4 nearest Sb (at first 2.67 Å away) move by 0.2 to 0.4 Å inwards. At a charge of +1, one Sb atom nearby moves 2.3 Å, into the empty site, and then has 3 Sb at 2.90 Å.", "At a charge of −1 it or the atoms near it can rearrange, but the best such structure that was found misses being stable by 0.55 eV where it comes nearest: one Sb atom nearby moves 2.3 Å, into the empty site, and then has 3 Sb at 2.90 to 2.94 Å and 1 Al at 3.46 Å.", "These energies put the crystal 1 meV per atom above its competing phases of other formulas, which is within the functional's error, so it is taken as level with them, which narrows the chemical potentials' range or fixes them.", "The following capture's numbers are only for information, and aren't settled, since a carrier has a wide orbital, which so small a cell confines. At a charge of −2 the defect can capture an electron from the conduction-band bottom, which frees 0.89 eV. The atoms then move, by 2.0 amu^½ Å in mass-weighted distance, and give 0.10 eV to phonons, so the emission peaks at 0.78 eV. Of that relaxation, 0.04 eV is the correction for the cell's size, mostly for the ions' polarisation beyond it. The motion and its forces are only those within the cell. They relax too little within the cell for the phonons' energy to be told from noise, but by a classical estimate the band is 0.17 eV wide at half its height at 300 K. As it came, that energy is 23 meV, for a Huang–Rhys factor of 4.4, which is only for information. The two states' parabolas cross 1.5 eV up, which is the classical barrier to capture without light. Any error in HSE06's gap passes into these energies.", "The closed shell at a charge of −1 came out unstable beside a stable open one, from whose structure it wasn't started. So a lower form or spin of it may have been missed, and its energy and levels aren't settled. That charge may be the lowest in mid-gap, so the energy there isn't settled.", "These numbers aren't settled, and are only for information. The charges that came out stable are +1, −2 and −3. With the Fermi level at the valence-band top, the formation energy came out at 3.39 eV at a charge of −1. Counted from the valence-band top, the runs put the level (+1/−2) at 0.56 eV. In mid-gap the formation energy came out at 1.71 eV.", "With the Fermi level less than 0.24 eV below the conduction-band bottom its energy is below zero, so it would form until it had pushed the Fermi level back.", "No charge more positive than +1 was calculated, though one was stable low in the gap for most such vacancies that we took further, so a level may be missing. At a charge of +1 it has in effect become Sb on Al's site beside a vacancy of Sb. No barrier to that change was calculated, so a plain vacancy may persist, with other levels. Only the nearest neighbours are listed, so longer bonds may be left out."]}, "run_times": {"this_property": ["Our DFT code, r²SCAN single point, 2 runs (12 atoms): 11 s (3×3×3 k-mesh) and 29 s (5×5×5 k-mesh) on 4 vCPUs (AMD EPYC).", "Our DFT code, r²SCAN single point with band energies (12 atoms, 3×3×3 k-mesh, bands at 72 k-points): 20 s on 16 vCPUs (AMD EPYC).", "Our DFT code, r²SCAN single point with band energies, 3 runs (12 atoms): from 13 s (3×3×3 k-mesh, bands at 8 k-points) to 20 s (4×4×4 k-mesh, bands at 4 k-points) on 4 vCPUs (AMD EPYC), summing to 53 s.", "Our DFT code, HSE06 single point with band energies (12 atoms, 36 k-points, bands at 2 k-points): 2.5 min on 16 vCPUs (AMD EPYC).", "Our DFT code, r²SCAN DFPT Γ-point phonons, permittivity and Born charges with their ground state (12 atoms, 4×4×4 k-mesh, 6×6×6 k-mesh for the density and further k-points of its own for the field's response): 7.3 min on 16 vCPUs (AMD EPYC).", "pydefect, finite-size charge corrections, 31 runs: 2 to 4 s each on 4 vCPUs, summing to 75 s.", "Its runs, timed or not, include those on the perfect crystal, and any on an element, but not those behind its hull of competing phases."]}}